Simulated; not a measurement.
{"subject": "Diffusion of Re along the Σ3 (110) twist boundary of Mo (bcc)", "series": ["Solutes and the host's own atoms diffusing along the Σ3 (110) twist boundary of Mo (bcc), in which the moving element changes", "Diffusion of Re along grain boundaries of Mo (bcc), in which the boundary changes", "Diffusion of Re along the Σ3 (110) twist boundary of metals, in which the host changes"], "method": "Plane-wave PAW r²SCAN, at a cutoff of 450 eV, with no spin–orbit coupling, zero-point energy, tunnelling or entropy. The periodic cell has 156 sites and one defect, 9.5 Å from its images. Its size is fixed, as are the atoms at its second boundary, 15.6 Å away on one side and 13.5 Å on the other side. The perfect crystal's cell has 128 sites, and meshes that are about as dense. A learned potential proposed the defect's forms and the hops between them, some of several atoms at once, within about 4.5 Å of the boundary. An optimiser of ours then relaxed on r²SCAN's forces the forms that might be lowest, and the forms and saddles of the lowest routes, aiming at 0.03 eV/Å, on 4 k-points and with a Gaussian smearing of 0.25 eV. Those runs had no spin. It passed by those of the host's hops that the potential, corrected by the case's DFT results, put about 0.3 eV or more under their route's top. Hops in which atoms pass from site to site in a ring round the cell were left out. Each relaxed hop was traced from end to end, in steps that move no atom by more than about 1 Å, so a short one may have no points but its ends and its top. No frequencies were calculated. Each energy is a single point on 23 k-points, with a search for lower electronic states, extrapolated from a smearing of 0.15 eV. There the program solves a few k-points and interpolates to the rest, and the search's trials take a coarser mesh. The other methods are such single points on r²SCAN's deciding structures, on 23 k-points, scaled to their own volume of Mo: PBEsol (330 eV, lengths × 0.9932) and RPBE (330 eV, lengths × 1.008). Lengths, charges and moments are r²SCAN's. A route is a chain of hops that carries Re on without end, at least partly along the named direction, and its migration barrier is its highest point over that defect's lowest form. A guest and its vacancy or extra atom travel together, within about half the cell's width, so routes on which they part are left out. Each activation energy counts from the lowest state in its own cell, so where the boundary binds the mover it can have a higher one than the crystal and still carry more. An activation energy adds the cost of forming that defect from the lowest state of Re in the same cell, with the host's atoms taken from or given to the perfect crystal.", "known_errors": "In random cases without a gap, a second search, twice as hard and on another potential, changed the easiest direction's value by 0.03 eV on average (2% of the mean value), and by over 0.1 eV in 4 of 32, and the other direction's by 0.02 eV on average (1% of the mean value), and by over 0.1 eV in 3 of 32. In tests, mostly of metals' grain boundaries, a new search in a cell of about twice the area changed the easiest direction's value by 0.15 eV on average (8% of the mean value), and by over 0.1 eV in 7 of 12, and the other direction's by 0.13 eV on average (6% of the mean value), and by over 0.1 eV in 3 of 11. One ordered boundary or interface at 0 K isn't a real one, which is more disordered and has many routes.", "lab_check": "This sort missed its lab check, of activation energies in metals. Differences between guests in one metal were off by 0.41 eV, or 148% of their measured size. Differences between metals' self-diffusion were off by 0.50 eV, or 54% of their measured size. Most guests' measurements are of the triple product, which includes segregation, and were compared with the route's top over the guest in the perfect crystal. The median of three of our higher-energy boundaries stood for a polycrystal. Each was taken in its easiest direction, though a real polycrystal needs the harder ones too.", "clean_boundary": {"method": "r²SCAN", "crystal": "bcc", "sigma": 3, "disorientation_deg": 60.0, "energy_J_m2": 0.673, "excess_volume_A": 0.07, "work_of_separation_J_m2": 5.39, "roomiest_hole_radius_A": 1.93, "roomiest_hole_radius_in_the_bulk_A": 1.76, "repeat_in_coincidence_cells": 1, "found_by": "A search of 2,604 trials on interatomic potentials, ranked by the learned PET-MAD, varied the grains' slide, the boundary's number of atoms and its repeat, at the crystal's composition. r²SCAN relaxed the lowest candidates, and this is the lowest of those that ended soundly, or the simplest that ties with it."}, "in_the_perfect_crystal": [{"defect": "Re on a site", "searched": {"PET-MAD": {"starts": 5, "forms": 1}, "r²SCAN": {"forms": 1}}, "forms": [{"form": "A", "Re": {"neighbours_A": {"Mo": [2.72, 2.72, 2.72, 2.72, 2.72, 2.73, 2.73, 2.73, 3.14, 3.14, 3.14, 3.14, 3.14, 3.14]}, "next_atom_beyond_those_A": 4.45, "Voronoi_volume_A3": 15.6, "from_the_nearest_Mo_site_A": 0.0, "Bader_charge_e": -0.83}, "over_the_lowest_form_eV": {"r²SCAN": 0.0}}], "lowest_form_over_the_lowest_state_of_Re_here_eV": {"r²SCAN": 0.0, "PBEsol": 0.0, "RPBE": 0.0}}, {"defect": "Re in place of Mo, with one Mo vacancy", "searched": {"PET-MAD": {"starts": 25, "forms": 7, "paths": 17}, "r²SCAN": {"forms": 2, "paths": 1}}, "forms": [{"form": "A", "Re": {"neighbours_A": {"Mo": [2.69, 2.69, 2.69, 2.69, 2.75, 2.75, 2.75, 2.75, 3.14, 3.14, 3.14, 3.14, 3.18]}, "next_atom_beyond_those_A": 4.4, "Voronoi_volume_A3": 15.8, "from_the_nearest_Mo_site_A": 0.04, "Bader_charge_e": -0.88}, "emptiest_Mo_site_before_it_was_emptied": {"neighbours_A": {"Mo": [2.73, 2.73, 2.73, 2.73, 2.73, 2.73, 2.73, 2.73, 3.15, 3.15, 3.15, 3.15, 3.15, 3.15]}, "next_atom_beyond_those_A": 4.46, "Voronoi_volume_A3": 15.6}, "nearest_atom_to_that_site_now_A": 2.7, "Re_to_that_A": 3.11, "over_the_lowest_form_eV": {"r²SCAN": 0.0}}, {"form": "B", "Re": {"neighbours_A": {"Mo": [2.69, 2.7, 2.7, 2.7, 2.72, 2.72, 2.72, 3.13, 3.13, 3.13, 3.14, 3.14, 3.14]}, "next_atom_beyond_those_A": 4.44, "Voronoi_volume_A3": 16.9, "from_the_nearest_Mo_site_A": 0.01, "Bader_charge_e": -0.75}, "emptiest_Mo_site_before_it_was_emptied": {"neighbours_A": {"Mo": [2.73, 2.73, 2.73, 2.73, 2.73, 2.73, 2.73, 2.73, 3.15, 3.15, 3.15, 3.15, 3.15, 3.15]}, "next_atom_beyond_those_A": 4.46, "Voronoi_volume_A3": 15.6}, "nearest_atom_to_that_site_now_A": 2.7, "Re_to_that_A": 2.74, "over_the_lowest_form_eV": {"r²SCAN": 0.05}}], "lowest_form_over_the_lowest_state_of_Re_here_eV": {"r²SCAN": 2.89, "PBEsol": 2.83, "RPBE": 2.6}, "main_hops": [{"hop": 1, "between_forms": ["B", "B"], "atoms_that_move_A": [["Re", 2.75]], "Re_at_the_top": {"neighbours_A": {"Mo": [2.65, 2.65, 2.65, 2.65, 2.65, 2.65]}, "next_atom_beyond_those_A": 3.36, "Voronoi_volume_A3": 19.1, "Bader_charge_e": -0.56}, "top_over_its_two_ends_eV": {"r²SCAN": [1.63, 1.63]}, "top_over_the_lowest_form_eV": {"r²SCAN": 1.68}}], "lowest_route_in_any_direction": {"hops_in_a_repeat": 5, "repeat_A": 2.74, "highest_hop": 1, "migration_barrier_eV": {"r²SCAN": 1.68, "PBEsol": 1.49, "RPBE": 1.44}}}, {"defect": "Re as an interstitial, or on a site beside an interstitial Mo atom", "not_calculated": "The learned potential put this defect's forms, and any routes that it found, over 1 eV above another's."}], "at_the_boundary": [{"defect": "Re on a site", "searched": {"PET-MAD": {"starts": 28, "forms": 12}, "r²SCAN": {"forms": 7}}, "forms": [{"form": "A", "Re": {"height_A": 1.19, "neighbours_A": {"Mo": [2.69, 2.69, 2.69, 2.7, 2.72, 2.72, 2.75, 2.8, 3.1, 3.13, 3.14, 3.14, 3.15]}, "next_atom_beyond_those_A": 3.81, "Voronoi_volume_A3": 15.7, "from_the_nearest_Mo_site_A": 0.01, "Bader_charge_e": -0.8}, "over_the_lowest_form_eV": {"r²SCAN": 0.0}}, {"form": "B", "Re": {"height_A": 3.38, "neighbours_A": {"Mo": [2.71, 2.71, 2.71, 2.72, 2.72, 2.73, 2.73, 2.73, 3.11, 3.12, 3.13, 3.13, 3.14, 3.15]}, "next_atom_beyond_those_A": 4.44, "Voronoi_volume_A3": 15.4, "from_the_nearest_Mo_site_A": 0.01, "Bader_charge_e": -0.79}, "over_the_lowest_form_eV": {"r²SCAN": 0.09}}], "lowest_form_over_the_lowest_state_of_Re_here_eV": {"r²SCAN": 0.0, "PBEsol": 0.0, "RPBE": 0.0}}, {"defect": "Re in place of Mo, with one Mo vacancy", "searched": {"PET-MAD": {"starts": 292, "forms": 303, "paths": 526}, "r²SCAN": {"forms": 69, "paths": 11, "further_tops_looked_at": 8}}, "forms": [{"form": "A", "Re": {"height_A": 1.23, "neighbours_A": {"Mo": [2.65, 2.65, 2.66, 2.69, 2.71, 2.74, 2.77, 2.78, 3.08, 3.11, 3.13, 3.16]}, "next_atom_beyond_those_A": 3.83, "Voronoi_volume_A3": 15.7, "from_the_nearest_Mo_site_A": 0.06, "Bader_charge_e": -0.85}, "emptiest_Mo_site_before_it_was_emptied": {"height_A": 1.19, "neighbours_A": {"Mo": [2.7, 2.71, 2.71, 2.71, 2.73, 2.73, 2.74, 2.77, 3.13, 3.14, 3.15, 3.16, 3.22]}, "next_atom_beyond_those_A": 3.79, "Voronoi_volume_A3": 15.8}, "nearest_atom_to_that_site_now_A": 2.53, "Re_to_that_A": 3.12, "over_the_lowest_form_eV": {"r²SCAN": 0.0}}, {"form": "B", "Re": {"height_A": 1.22, "neighbours_A": {"Mo": [2.65, 2.66, 2.67, 2.7, 2.71, 2.72, 2.74, 2.76, 3.09, 3.11, 3.18, 3.18]}, "next_atom_beyond_those_A": 3.85, "Voronoi_volume_A3": 15.7, "from_the_nearest_Mo_site_A": 0.05, "Bader_charge_e": -0.86}, "emptiest_Mo_site_before_it_was_emptied": {"height_A": 1.19, "neighbours_A": {"Mo": [2.7, 2.7, 2.71, 2.71, 2.73, 2.73, 2.75, 2.8, 3.12, 3.14, 3.14, 3.15, 3.16]}, "next_atom_beyond_those_A": 3.8, "Voronoi_volume_A3": 15.8}, "nearest_atom_to_that_site_now_A": 2.53, "Re_to_that_A": 3.12, "over_the_lowest_form_eV": {"r²SCAN": 0.02}}, {"form": "C", "Re": {"height_A": 1.22, "neighbours_A": {"Mo": [2.65, 2.66, 2.68, 2.68, 2.72, 2.73, 2.77, 3.07, 3.13, 3.15, 3.15, 3.19]}, "next_atom_beyond_those_A": 3.8, "Voronoi_volume_A3": 17.1, "from_the_nearest_Mo_site_A": 0.03, "Bader_charge_e": -0.74}, "emptiest_Mo_site_before_it_was_emptied": {"height_A": 1.19, "neighbours_A": {"Mo": [2.7, 2.71, 2.71, 2.71, 2.73, 2.73, 2.74, 2.77, 3.13, 3.14, 3.15, 3.16, 3.22]}, "next_atom_beyond_those_A": 3.79, "Voronoi_volume_A3": 15.8}, "nearest_atom_to_that_site_now_A": 2.54, "Re_to_that_A": 2.72, "over_the_lowest_form_eV": {"r²SCAN": 0.11}}, {"form": "D", "Re": {"height_A": 1.2, "neighbours_A": {"Mo": [2.66, 2.66, 2.69, 2.7, 2.71, 2.72, 2.75, 3.09, 3.11, 3.12, 3.17, 3.24]}, "next_atom_beyond_those_A": 3.68, "Voronoi_volume_A3": 17.1, "from_the_nearest_Mo_site_A": 0.02, "Bader_charge_e": -0.71}, "emptiest_Mo_site_before_it_was_emptied": {"height_A": 1.19, "neighbours_A": {"Mo": [2.7, 2.71, 2.71, 2.71, 2.73, 2.73, 2.74, 2.77, 3.13, 3.14, 3.15, 3.16, 3.22]}, "next_atom_beyond_those_A": 3.79, "Voronoi_volume_A3": 15.8}, "nearest_atom_to_that_site_now_A": 2.54, "Re_to_that_A": 2.72, "over_the_lowest_form_eV": {"r²SCAN": 0.13}}, {"form": "E", "Re": {"height_A": 1.11, "neighbours_A": {"Mo": [2.67, 2.69, 2.72, 2.72, 2.74, 2.74, 2.75, 3.1, 3.12, 3.15, 3.16, 3.17]}, "next_atom_beyond_those_A": 3.66, "Voronoi_volume_A3": 17.5, "from_the_nearest_Mo_site_A": 0.1, "Bader_charge_e": -0.74}, "emptiest_Mo_site_before_it_was_emptied": {"height_A": 1.17, "neighbours_A": {"Mo": [2.7, 2.7, 2.7, 2.71, 2.73, 2.73, 2.74, 2.77, 3.13, 3.14, 3.15, 3.16, 3.22]}, "next_atom_beyond_those_A": 3.8, "Voronoi_volume_A3": 15.8}, "nearest_atom_to_that_site_now_A": 2.6, "Re_to_that_A": 2.6, "over_the_lowest_form_eV": {"r²SCAN": 0.25}}, {"form": "F", "Re": {"height_A": 1.06, "neighbours_A": {"Mo": [2.67, 2.67, 2.72, 2.73, 2.73, 2.75, 2.76, 3.13, 3.14, 3.17, 3.17, 3.18]}, "next_atom_beyond_those_A": 3.72, "Voronoi_volume_A3": 17.6, "from_the_nearest_Mo_site_A": 0.12, "Bader_charge_e": -0.73}, "emptiest_Mo_site_before_it_was_emptied": {"height_A": 1.19, "neighbours_A": {"Mo": [2.7, 2.7, 2.71, 2.71, 2.73, 2.73, 2.75, 2.8, 3.12, 3.14, 3.14, 3.15, 3.16]}, "next_atom_beyond_those_A": 3.8, "Voronoi_volume_A3": 15.8}, "nearest_atom_to_that_site_now_A": 2.58, "Re_to_that_A": 2.58, "over_the_lowest_form_eV": {"r²SCAN": 0.29}}], "lowest_form_over_the_lowest_state_of_Re_here_eV": {"r²SCAN": 2.59, "PBEsol": 2.58, "RPBE": 2.35}, "main_hops": [{"hop": 1, "between_forms": ["one that isn't listed", "one that isn't listed"], "atoms_that_move_A": [["Mo", 2.62]], "Mo_at_the_top": {"height_A": 1.12, "neighbours_A": {"Mo": [2.61, 2.65, 2.7, 2.77, 2.8, 2.82, 2.99, 3.16], "Re": [3.05]}, "next_atom_beyond_those_A": 3.55, "Voronoi_volume_A3": 19.0, "Bader_charge_e": 0.12}, "top_over_the_lowest_form_eV": {"r²SCAN": 1.19}}, {"hop": 2, "between_forms": ["C", "D"], "atoms_that_move_A": [["Re", 2.71]], "Re_at_the_top": {"height_A": 1.07, "neighbours_A": {"Mo": [2.57, 2.66, 2.66, 2.8, 2.81, 2.87, 2.9, 2.94, 3.12]}, "next_atom_beyond_those_A": 3.43, "Voronoi_volume_A3": 18.4, "Bader_charge_e": -0.64}, "top_over_its_two_ends_eV": {"r²SCAN": [1.13, 1.12]}, "top_over_the_lowest_form_eV": {"r²SCAN": 1.25}}, {"hop": 3, "between_forms": ["F", "E"], "atoms_that_move_A": [["Re", 2.49]], "Re_at_the_top": {"height_A": 0.2, "neighbours_A": {"Mo": [2.6, 2.61, 2.67, 2.74, 2.75, 2.85]}, "next_atom_beyond_those_A": 3.19, "Voronoi_volume_A3": 19.4, "Bader_charge_e": -0.55}, "top_over_its_two_ends_eV": {"r²SCAN": [1.29, 1.33]}, "top_over_the_lowest_form_eV": {"r²SCAN": 1.57}}, {"hop": 4, "between_forms": ["one that isn't listed", "one that isn't listed"], "atoms_that_move_A": [["Re", 2.49]], "Re_at_the_top": {"height_A": 0.25, "neighbours_A": {"Mo": [2.61, 2.61, 2.68, 2.74, 2.74, 2.86]}, "next_atom_beyond_those_A": 3.19, "Voronoi_volume_A3": 19.4, "Bader_charge_e": -0.55}, "top_over_the_lowest_form_eV": {"r²SCAN": 1.58}}], "lowest_route_along_[1-12]": {"hops_in_a_repeat": 22, "repeat_A": {"[1-12]": 7.72, "[1-1-1]": 0.0}, "highest_hop": 4, "migration_barrier_eV": {"r²SCAN": 1.58, "PBEsol": 1.38, "RPBE": 1.35}}, "lowest_route_along_[1-1-1]": {"hops_in_a_repeat": 5, "repeat_A": {"[1-12]": 0.0, "[1-1-1]": 2.73}, "highest_hop": 2, "migration_barrier_eV": {"r²SCAN": 1.25, "PBEsol": 1.12, "RPBE": 1.1}}}, {"defect": "Re as an interstitial, or on a site beside an interstitial Mo atom", "not_calculated": "The learned potential put this defect's forms, and any routes that it found, over 1 eV above another's."}], "result": {"in the perfect crystal": {"carried_in_r²SCAN_by": "Re in place of Mo, with one Mo vacancy", "activation_energy_eV": {"r²SCAN": 4.57, "PBEsol": 4.31, "RPBE": 4.05}}, "along [1-12]": {"carried_in_r²SCAN_by": "Re in place of Mo, with one Mo vacancy", "activation_energy_eV": {"r²SCAN": 4.17, "PBEsol": 3.96, "RPBE": 3.7}}, "along [1-1-1]": {"carried_in_r²SCAN_by": "Re in place of Mo, with one Mo vacancy", "activation_energy_eV": {"r²SCAN": 3.84, "PBEsol": 3.7, "RPBE": 3.45}}, "segregation_energy_eV_negative_if_bound": {"r²SCAN": -0.15, "PBEsol": -0.15, "RPBE": -0.15}, "easiest_top_over_the_lowest_state_in_the_perfect_crystal_eV": {"r²SCAN": 3.69, "PBEsol": 3.55, "RPBE": 3.31}, "easiest_direction_less_the_perfect_crystal_eV": {"r²SCAN": -0.74, "PBEsol": -0.61, "RPBE": -0.59}, "agreement": "The methods agree on the sign. In r²SCAN, PBEsol and RPBE the activation energy is lower along the boundary. They span 0.15 eV, or 20% of the largest.", "with_the_segregation_energy_counted": {"about": "That difference plus the segregation energy is the change in the activation energy of the flux of Re, while it's dilute and in equilibrium with the perfect crystal. A strongly bound one soon fills its sites, and then gains less.", "easiest_direction_less_the_perfect_crystal_eV": {"r²SCAN": -0.88, "PBEsol": -0.76, "RPBE": -0.74}, "agreement": "The methods agree on the sign. In r²SCAN, PBEsol and RPBE that flux has a lower activation energy along the boundary. They span 0.14 eV, or 16% of the largest."}, "log10_rates": {"about": "The common logarithm of (kT/h) exp(−E/kT), per second, with that activation energy as E. The prefactor is assumed, and entropies and correlation are left out, so it may be off by a few powers of ten.", "at_100_C": {"easiest direction": {"r²SCAN": -39.0, "PBEsol": -37.1, "RPBE": -33.7, "spread": 5.3}, "perfect crystal": {"r²SCAN": -48.8, "PBEsol": -45.3, "RPBE": -41.8, "spread": 7.0}}, "at_400_C": {"easiest direction": {"r²SCAN": -15.6, "PBEsol": -14.6, "RPBE": -12.7, "spread": 2.9}, "perfect crystal": {"r²SCAN": -21.1, "PBEsol": -19.1, "RPBE": -17.2, "spread": 3.9}}}}, "structures": {"of": "Re in place of Mo, with one Mo vacancy, at the boundary, relaxed in r²SCAN", "cell_A": [[7.7178, 5.4573, 0.0], [-7.7178, 5.4573, 0.0], [-1.2939, -1.0299, 29.1011]], "boundary_at_z_A": 14.55, "symbols": "Mo Mo Mo Mo Mo Mo Mo Mo Mo Mo Mo Mo Mo Mo Mo Mo Mo Mo Mo Mo Mo Mo Mo Mo Mo Mo Mo Mo Mo Mo Mo Mo Mo Mo Mo Mo Mo Mo Mo Mo Mo Mo Mo Mo Mo Mo Mo Mo Mo Mo Mo Mo Mo Mo Mo Mo Mo Mo Mo Mo Mo Mo Mo Mo Mo Mo Mo Mo Mo Mo Mo Mo Mo Mo Mo Mo Mo Mo Mo Mo Mo Mo Mo Mo Mo Mo Mo Mo Mo Mo Mo Mo Mo Mo Mo Mo Mo Mo Mo Mo Mo Mo Mo Mo Mo Mo Mo Mo Mo Mo Mo Mo Mo Mo Mo Mo Mo Mo Mo Mo Mo Mo Mo Mo Mo Mo Mo Mo Mo Mo Mo Mo Mo Mo Mo Mo Mo Mo Mo Mo Mo Mo Mo Mo Mo Mo Mo Mo Mo Mo Mo Mo Mo Mo Re", "lowest_form_A": [[3.86, 1.38, 0.01], [6.44, 2.28, 0.08], [1.28, 0.44, 0.08], [3.84, 1.32, 26.81], [1.29, -0.52, 26.82], [6.42, 0.38, 26.88], [3.86, 4.11, 0.01], [6.44, 5.01, 0.08], [1.28, 3.16, 0.08], [3.84, 4.05, 26.81], [1.29, 2.2, 26.82], [6.42, 3.11, 26.88], [3.86, 6.83, 0.01], [6.44, 7.74, 0.08], [1.28, 5.89, 0.08], [3.84, 6.77, 26.81], [1.29, 4.93, 26.82], [6.42, 5.84, 26.88], [3.86, 9.56, 0.01], [6.44, 10.47, 0.08], [1.28, 8.62, 0.08], [3.84, 9.5, 26.81], [1.29, 7.66, 26.82], [6.42, 8.56, 26.88], [5.14, 0.46, 2.28], [2.57, 2.28, 2.28], [-0.0, 1.37, 2.29], [3.85, 1.37, 4.51], [1.28, 0.46, 4.51], [6.42, 2.28, 4.51], [5.13, 0.47, 6.75], [-0.01, 1.37, 6.75], [2.56, 2.28, 6.75], [1.27, 0.46, 8.98], [6.41, 2.29, 8.99], [3.84, 1.38, 8.99], [-0.02, 1.38, 11.19], [2.56, 2.29, 11.22], [5.12, 0.47, 11.23], [6.42, -0.42, 13.4], [1.28, 0.46, 13.42], [3.84, 1.38, 13.51], [0.01, 1.32, 15.68], [5.13, -0.47, 15.75], [6.42, 0.4, 17.91], [1.29, -0.52, 17.93], [3.87, 1.29, 17.93], [0.0, 1.29, 20.14], [2.58, 0.38, 20.14], [5.15, -0.52, 20.15], [1.28, -0.53, 22.39], [3.86, 1.3, 22.38], [6.43, 0.38, 22.39], [2.57, 0.39, 24.6], [-0.01, 1.3, 24.62], [5.14, -0.52, 24.61], [5.14, 3.18, 2.28], [2.57, 5.01, 2.28], [-0.0, 4.1, 2.29], [3.85, 4.1, 4.51], [1.28, 3.19, 4.51], [6.42, 5.01, 4.51], [5.13, 3.19, 6.75], [-0.01, 4.11, 6.75], [2.56, 5.01, 6.74], [1.27, 3.2, 8.98], [6.41, 5.02, 8.98], [3.84, 4.11, 8.99], [-0.01, 4.11, 11.19], [2.55, 5.03, 11.2], [5.13, 3.19, 11.23], [6.36, 2.31, 13.53], [1.25, 3.2, 13.4], [3.82, 4.11, 13.46], [0.0, 4.04, 15.69], [2.61, 3.04, 15.73], [6.43, 3.1, 17.91], [1.3, 2.2, 17.92], [3.89, 3.98, 17.91], [-0.0, 4.03, 20.14], [2.57, 3.11, 20.15], [5.16, 2.21, 20.15], [1.29, 2.2, 22.38], [3.86, 4.03, 22.39], [6.43, 3.11, 22.38], [2.57, 3.12, 24.6], [-0.0, 4.03, 24.61], [5.14, 2.2, 24.61], [5.14, 5.91, 2.28], [2.57, 7.74, 2.28], [-0.0, 6.82, 2.29], [3.85, 6.83, 4.5], [1.28, 5.92, 4.51], [6.42, 7.74, 4.51], [5.13, 5.92, 6.75], [-0.01, 6.83, 6.75], [2.56, 7.74, 6.75], [1.27, 5.93, 8.98], [6.42, 7.75, 8.98], [3.84, 6.84, 8.98], [-0.03, 6.84, 11.21], [2.55, 7.75, 11.21], [5.13, 5.93, 11.2], [6.43, 5.04, 13.41], [1.25, 5.93, 13.41], [3.85, 6.83, 13.46], [-0.01, 6.78, 15.66], [5.14, 4.89, 15.74], [2.59, 5.81, 15.75], [6.43, 5.83, 17.92], [1.29, 4.93, 17.92], [3.86, 6.75, 17.93], [0.01, 6.74, 20.15], [2.58, 5.83, 20.14], [5.15, 4.93, 20.15], [1.28, 4.93, 22.39], [3.86, 6.76, 22.38], [6.43, 5.84, 22.39], [2.57, 5.85, 24.6], [-0.0, 6.76, 24.61], [5.14, 4.93, 24.61], [5.14, 8.64, 2.28], [2.57, 10.47, 2.28], [-0.0, 9.55, 2.29], [3.85, 9.56, 4.51], [1.28, 8.64, 4.51], [6.42, 10.47, 4.51], [5.13, 8.65, 6.74], [-0.01, 9.56, 6.75], [2.56, 10.47, 6.75], [1.27, 8.65, 8.98], [6.42, 10.48, 8.98], [3.84, 9.57, 8.99], [-0.03, 9.56, 11.22], [2.56, 10.48, 11.22], [5.13, 8.65, 11.2], [6.43, 7.77, 13.39], [1.24, 8.64, 13.39], [3.84, 9.55, 13.48], [0.02, 9.5, 15.71], [5.14, 7.66, 15.73], [2.58, 8.56, 15.74], [6.44, 8.56, 17.92], [1.29, 7.66, 17.93], [3.87, 9.48, 17.94], [-0.0, 9.48, 20.14], [2.57, 8.57, 20.15], [5.15, 7.66, 20.15], [1.28, 7.66, 22.38], [3.86, 9.49, 22.38], [6.43, 8.57, 22.39], [2.57, 8.57, 24.6], [-0.0, 9.49, 24.61], [5.14, 7.66, 24.61], [2.62, 0.38, 15.78]], "top_of_the_easiest_route_A": [[3.86, 1.38, 0.01], [6.44, 2.28, 0.08], [1.28, 0.44, 0.08], [3.84, 1.32, 26.81], [1.29, -0.52, 26.82], [6.42, 0.38, 26.88], [3.86, 4.11, 0.01], [6.44, 5.01, 0.08], [1.28, 3.16, 0.08], [3.84, 4.05, 26.81], [1.29, 2.2, 26.82], [6.42, 3.11, 26.88], [3.86, 6.83, 0.01], [6.44, 7.74, 0.08], [1.28, 5.89, 0.08], [3.84, 6.77, 26.81], [1.29, 4.93, 26.82], [6.42, 5.84, 26.88], [3.86, 9.56, 0.01], [6.44, 10.47, 0.08], [1.28, 8.62, 0.08], [3.84, 9.5, 26.81], [1.29, 7.66, 26.82], [6.42, 8.56, 26.88], [5.13, 0.49, 2.28], [2.57, 2.31, 2.28], [-0.01, 1.4, 2.29], [3.84, 1.43, 4.51], [1.27, 0.52, 4.51], [6.41, 2.35, 4.51], [5.12, 0.56, 6.75], [-0.02, 1.47, 6.75], [2.55, 2.38, 6.75], [1.25, 0.59, 8.98], [6.4, 2.41, 8.99], [3.82, 1.5, 8.98], [-0.04, 1.54, 11.2], [2.52, 2.44, 11.2], [5.11, 0.63, 11.24], [6.34, -0.24, 13.51], [1.26, 0.65, 13.43], [3.8, 1.61, 13.4], [-0.08, 1.23, 15.71], [2.54, 0.09, 15.7], [6.41, 0.27, 17.94], [1.24, -0.66, 17.94], [3.81, 1.12, 17.96], [-0.04, 1.2, 20.14], [2.53, 0.29, 20.15], [5.12, -0.62, 20.15], [1.26, -0.59, 22.38], [3.84, 1.23, 22.38], [6.41, 0.32, 22.39], [2.56, 0.35, 24.6], [-0.02, 1.27, 24.61], [5.13, -0.56, 24.61], [5.14, 3.22, 2.28], [2.57, 5.04, 2.28], [-0.01, 4.13, 2.29], [3.84, 4.16, 4.51], [1.27, 3.25, 4.51], [6.41, 5.08, 4.51], [5.12, 3.29, 6.75], [-0.03, 4.2, 6.75], [2.55, 5.11, 6.75], [1.25, 3.32, 8.98], [6.4, 5.14, 8.98], [3.82, 4.23, 8.98], [-0.05, 4.26, 11.21], [2.52, 5.17, 11.21], [5.11, 3.36, 11.2], [6.38, 2.54, 13.47], [1.22, 3.38, 13.45], [3.79, 4.28, 13.37], [-0.13, 4.01, 15.7], [2.57, 2.85, 15.71], [6.38, 2.97, 17.91], [1.25, 2.08, 17.9], [3.84, 3.85, 17.9], [-0.03, 3.92, 20.15], [2.54, 3.01, 20.15], [5.12, 2.1, 20.16], [1.27, 2.14, 22.38], [3.84, 3.96, 22.38], [6.41, 3.05, 22.39], [2.56, 3.08, 24.6], [-0.02, 4.0, 24.61], [5.13, 2.17, 24.61], [5.14, 5.95, 2.28], [2.57, 7.77, 2.28], [-0.01, 6.86, 2.29], [3.84, 6.89, 4.51], [1.27, 5.98, 4.51], [6.41, 7.8, 4.51], [5.12, 6.02, 6.75], [-0.03, 6.93, 6.75], [2.55, 7.84, 6.75], [1.25, 6.06, 8.98], [6.4, 7.87, 8.98], [3.82, 6.96, 8.99], [-0.05, 6.98, 11.22], [2.54, 7.91, 11.23], [5.11, 6.08, 11.19], [6.38, 5.23, 13.42], [1.22, 6.11, 13.41], [3.82, 7.0, 13.44], [0.01, 6.67, 15.73], [5.09, 4.74, 15.72], [2.55, 5.59, 15.71], [6.39, 5.71, 17.93], [1.25, 4.8, 17.92], [3.83, 6.61, 17.93], [-0.03, 6.66, 20.15], [2.56, 5.72, 20.13], [5.12, 4.83, 20.15], [1.26, 4.87, 22.38], [3.84, 6.69, 22.38], [6.41, 5.78, 22.38], [2.56, 5.81, 24.6], [-0.02, 6.72, 24.61], [5.13, 4.9, 24.61], [5.13, 8.68, 2.28], [2.57, 10.5, 2.28], [-0.01, 9.58, 2.29], [3.84, 9.62, 4.51], [1.27, 8.71, 4.52], [6.41, 10.53, 4.51], [5.12, 8.75, 6.75], [-0.03, 9.65, 6.75], [2.55, 10.56, 6.75], [1.25, 8.78, 8.99], [6.4, 10.6, 8.99], [3.83, 9.69, 8.99], [-0.04, 9.72, 11.22], [2.54, 10.64, 11.23], [5.1, 8.82, 11.23], [6.4, 7.94, 13.4], [1.25, 8.84, 13.43], [3.86, 9.76, 13.55], [-0.07, 9.37, 15.74], [5.1, 7.5, 15.74], [2.55, 8.34, 15.75], [6.37, 8.46, 17.92], [1.26, 7.53, 17.95], [3.85, 9.36, 17.91], [-0.03, 9.38, 20.15], [2.55, 8.47, 20.14], [5.12, 7.56, 20.15], [1.26, 7.59, 22.38], [3.84, 9.42, 22.38], [6.41, 8.51, 22.39], [2.56, 8.54, 24.6], [-0.02, 9.45, 24.61], [5.13, 7.63, 24.61], [5.07, 1.3, 15.62]]}, "run_times": ["search for forms and paths on the learned potential PET-MAD, 17 runs (127 to 156 atoms): 2 to 3,025 s each on 8 vCPUs (AMD EPYC, Intel Xeon).", "search for forms and paths on the learned potential PET-MAD, 2 runs (155 to 157 atoms): 2,810 to 5,728 s each on 16 vCPUs (AMD EPYC).", "force constants on the learned potential PET-MAD, from which DFT's optimiser starts, 21 runs (155 to 156 atoms): 38 to 224 s each on 8 vCPUs (AMD EPYC, Intel Xeon).", "r²SCAN relaxations of forms, paths and saddles in the DFT code, 22 runs (155 to 156 atoms): 13 to 165 s each on one H100.", "r²SCAN single point, with a search for lower electronic states, in the DFT code, 16 runs (127 to 156 atoms): 36 to 67 s each on one H100.", "PBEsol stresses of the perfect crystal, for its lattice, in the DFT code (1 atoms): 5 s on 16 vCPUs (AMD EPYC).", "PBEsol single point, with a search for lower electronic states, in the DFT code, 12 runs (127 to 156 atoms): 22 to 31 s each on one H100.", "RPBE stresses of the perfect crystal, for its lattice, in the DFT code (1 atoms): 4 s on 16 vCPUs (AMD EPYC).", "RPBE single point, with a search for lower electronic states, in the DFT code, 12 runs (127 to 156 atoms): 18 to 37 s each on one H100.", "r²SCAN single point, with a search for lower electronic states, in the DFT code (156 atoms): 59 s on one H200.", "r²SCAN relaxations of forms, paths and saddles in the DFT code, 4 runs (127 to 128 atoms): 385 to 921 s each on 8 vCPUs (AMD EPYC 9755).", "r²SCAN single point, with a search for lower electronic states, in the DFT code (128 atoms): 265 s on 16 vCPUs (AMD EPYC).", "PBEsol single point, with a search for lower electronic states, in the DFT code (128 atoms): 200 s on 16 vCPUs (AMD EPYC).", "RPBE single point, with a search for lower electronic states, in the DFT code (128 atoms): 136 s on 16 vCPUs (AMD EPYC)."]}